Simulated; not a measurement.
{"formula": "TiVRuSn", "space_group": "F-43m", "property": "relaxed structure and formation energy", "method": {"name": "r²SCAN", "program": "dft", "known_error": "On magnetic metals in our tests, it missed measured formation enthalpies by 0.08 eV per atom and volumes by 2% on average. Its competing phases and elements may have used any of our builds. Put on one zero, their energies agreed within 0.13 meV per atom in nine of ten, but about one magnetic run in fifty ended in another state."}, "notes": ["A learned potential took the relaxation's first steps, and DFT finished it. No distortion of lower symmetry was looked for, except any that an order of spins or orbitals brings, so the crystal may be unstable against one.", "The hull is built from a list of measured and predicted phases of these elements, in the same method. Most of those were relaxed by a learned potential and then loosely by DFT, which in a few left the potential's cell as it was.", "In our tests the cohesive energies of 22 transition metals missed by 0.4 eV per atom on average, and a compound carries its elements' errors in proportion.", "Our list of phases has no other structure of this formula, so none was compared.", "r²SCAN puts grey tin, the reference for Sn, about 0.1 eV per atom too far below white tin, the metal (against the real difference in Mehl et al., arXiv:2010.07168). So a metal's formation energy can be about 0.1 eV too high for each Sn atom, as our fit to measured intermetallics also finds, with a wide scatter. That changes its energy above the hull only where elemental Sn is a competing phase.", "r²SCAN can give a metal moments that are too large, or that the real one lacks, and can choose the wrong order."], "caution": "Some of these results are doubtful; see the notes after them.", "values": {"formation_energy_eV_per_atom": -0.489, "energy_above_hull_meV_per_atom": 0, "cohesive_energy_eV_per_atom": 5.22, "band_gap_eV": 0.0, "states_at_fermi_level_per_eV_per_atom": 0.04, "unenhanced_sommerfeld_coefficient_mJ_per_K2_per_mol_of_atoms": 0.09, "density_g_per_cm3": 8.31, "volume_Å3_per_atom": 15.91, "magnetic_order": "ferromagnetic", "kind_of_order_is_decided_in_this_method": true, "net_moment_μB_per_formula_unit": 2.99, "formation_energy_with_spin_orbit_eV_per_atom": -0.487, "band_gap_with_spin_orbit_eV": 0.0, "states_at_fermi_level_with_spin_orbit_per_eV_per_atom": null, "dimensions_of_bonding": 3, "is_polar": false, "nearest_neighbours_Å": {"Ti–Ru": 2.74, "Ti–V": 2.74, "V–Sn": 2.74}, "neighbours": {"Ti": "4 V at 2.74 Å, 4 Ru at 2.74 Å and 6 Sn at 3.17 Å", "V": "4 Sn at 2.74 Å, 4 Ti at 2.74 Å and 6 Ru at 3.17 Å", "Ru": "4 Ti at 2.74 Å, 4 Sn at 2.74 Å and 6 V at 3.17 Å", "Sn": "4 V at 2.74 Å, 4 Ru at 2.74 Å and 6 Ti at 3.17 Å"}, "lowest_mixture_of_other_formulas": [{"formula": "Ru2TiSn", "space_group": "Fm-3m", "share_of_atoms": 0.5, "formation_energy_eV_per_atom": -0.648, "structure_is_from": "the Materials Project"}, {"formula": "TiV2Sn", "space_group": "Fm-3m", "share_of_atoms": 0.5, "formation_energy_eV_per_atom": -0.32, "structure_is_from": "our own calculations"}], "energy_above_that_mixture_meV_per_atom": -5}, "structure": {"cell": {"a": 6.338}, "sites": [["Ti", "4a", 0, 0, 0], ["V", "4c", 0.25, 0.25, 0.25], ["Ru", "4d", 0.75, 0.75, 0.75], ["Sn", "4b", 0.5, 0.5, 0.5]], "relaxed_in": "r²SCAN", "before_relaxation": {"source": "a calculated one from the Alexandria database", "space_group": "F-43m", "cell": {"a": 6.366}, "sites": [["Ti", "4a", 0, 0, 0], ["V", "4c", 0.25, 0.25, 0.25], ["Ru", "4d", 0.75, 0.75, 0.75], ["Sn", "4b", 0.5, 0.5, 0.5]]}}, "notes_on_the_results": {"notes": ["The values with spin–orbit coupling rest on a further run, with no atom moved and the spins started along c. All the others leave it out. The states vary steeply with energy near the Fermi level, so their average can be far from the density at that level itself.", "The states at the Fermi level are averaged over about 0.1 eV. Its bands overlap so little that this average may be what gives it most of them, so they and the Sommerfeld coefficient are only rough.", "The formation energy is relative to ω-Ti (lower in r²SCAN than its usual form), bcc V, hcp Ru and grey Sn.", "Any gap is under 0.05 eV, as the valence and conduction bands touch or nearly do.", "With spin–orbit coupling it has no gap, as the valence and conduction bands, of both spins together, overlap by at least 0.03 eV. Without it there is none, as they overlap by at least 0.02 eV. The two overlaps come from different k-points, so a change in them needn't all be the coupling's."]}, "run_times": {"relaxation_and_ground_state": ["The learned potential PET-OMat, first guess at the structure, which DFT may not use (4 atoms): 11 s on 4 vCPUs (AMD EPYC).", "r²SCAN single point, 8 runs: from 6 s (4 atoms, 5×5×5 k-mesh, spin-polarised) to 46 s (16 atoms, 128 k-points, spin-polarised, light settings) on 4 vCPUs (Intel Xeon), summing to 2.9 min.", "r²SCAN relaxation, 2 runs (4 atoms, spin-polarised): 9 s (7×7×7 k-mesh, 4 steps) and 17 s (9×9×9 k-mesh, 2 steps) on 4 vCPUs (Intel Xeon).", "r²SCAN relaxation, 2 runs (spin-polarised): 9 s (4 atoms, 15×15×15 k-mesh, 4 steps) and 10 s (8 atoms, 196 k-points, 5 steps) on 16 vCPUs.", "r²SCAN single point with band energies, 5 runs (4 atoms, 15×15×15 k-mesh, spin-polarised): from 19 s (bands at 11 k-points) to 25 s (bands at 132 k-points) on 4 vCPUs (Intel Xeon), summing to 1.9 min.", "r²SCAN single point with band energies (4 atoms, 15×15×15 k-mesh, bands at 377 k-points, spin-polarised): 25 s on 16 vCPUs (Intel Xeon).", "r²SCAN single point with density of states (4 atoms, 13×13×13 k-mesh, spin-polarised): 43 s on 4 vCPUs (Intel Xeon).", "r²SCAN+SOC single point with density of states (4 atoms, 13×13×13 k-mesh): 19 s on 16 vCPUs (AMD EPYC).", "r²SCAN+SOC single point with band energies (4 atoms, 13×13×13 k-mesh, bands at 15 k-points): 86 s on 4 vCPUs (Intel Xeon).", "Together these used 47 vCPU-minutes."]}}